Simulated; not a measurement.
{"formula": "C9H6N2O", "space_group": "P-1", "property": "effective masses", "method": {"name": "r²SCAN+rVV10 without spin–orbit coupling or phonons, as the bare bands' conductivity masses, averaged over each edge's carriers at 300 K", "program": "The DFT code and BoltzTraP2 26.3.1"}, "notes": ["A carrier's mass is the harmonic mean over directions.", "The distance to the next band is the least at one k-point, among the states within 0.1 eV of the edge.", "A density-of-states mass gives the effective density of states at 300 K, and can lie under the conductivity mass where a band isn't parabolic.", "Values are capped at 50 mₑ. A heavier mass is only rough, and the interpolation's noise can make it far too light.", "Coordinates of k are in the reciprocal axes of the conventional cell.", "The remaining notes are on the crystal's structure and ground state.", "In a crystal of molecules, the gap in r²SCAN+rVV10 was typically 35 to 45% narrower than by G₀W₀ in our tests."], "structure": {"cell": {"a": 7.192, "b": 7.585, "c": 15.279, "alpha": 86.2, "beta": 86.23, "gamma": 66.61}, "sites": [["C", "2i", 0.0398, 0.1724, 0.2281], ["C", "2i", 0.1656, 0.792, 0.7965], ["C", "2i", 0.1554, 0.3287, 0.6824], ["C", "2i", 0.1725, 0.2949, 0.1022], ["C", "2i", 0.1846, 0.808, 0.5517], ["C", "2i", 0.1918, 0.1435, 0.0509], ["C", "2i", 0.2024, 0.5998, 0.1182], ["C", "2i", 0.2262, 0.4446, 0.0658], ["C", "2i", 0.2261, 0.4737, 0.548], ["C", "2i", 0.2326, 0.6405, 0.5042], ["C", "2i", 0.2695, 0.1397, 0.9648], ["C", "2i", 0.2763, 0.3077, 0.5021], ["C", "2i", 0.2878, 0.6394, 0.4146], ["C", "2i", 0.3019, 0.4392, 0.979], ["C", "2i", 0.3252, 0.2859, 0.9288], ["C", "2i", 0.3313, 0.3095, 0.4131], ["C", "2i", 0.3377, 0.4737, 0.369], ["C", "2i", 0.3568, 0.186, 0.702], ["H", "2i", 0.0379, 0.1882, 0.2984], ["H", "2i", 0.071, 0.3826, 0.7436], ["H", "2i", 0.0742, 0.2614, 0.6479], ["H", "2i", 0.1429, 0.0263, 0.2131], ["H", "2i", 0.1519, 0.0266, 0.0775], ["H", "2i", 0.2712, 0.178, 0.5342], ["H", "2i", 0.2887, 0.019, 0.9256], ["H", "2i", 0.2901, 0.7696, 0.3818], ["H", "2i", 0.342, 0.5556, 0.952], ["H", "2i", 0.3711, 0.1797, 0.3774], ["H", "2i", 0.3901, 0.279, 0.8625], ["H", "2i", 0.3811, 0.4719, 0.2997], ["O", "2i", 0.1049, 0.3138, 0.1875], ["O", "2i", 0.1673, 0.4916, 0.6344], ["N", "2i", 0.1461, 0.9446, 0.5909], ["N", "2i", 0.1806, 0.7272, 0.1613], ["N", "2i", 0.3283, 0.7589, 0.8167], ["N", "2i", 0.4825, 0.9228, 0.282]], "relaxed_in": "r²SCAN+rVV10", "starting_structure": "a measured one from the Crystallography Open Database"}, "values": {"electron_mass_mₑ": 26, "electron_masses_by_direction_mₑ": {"at 8° from a": 12, "at 8° from the normal to the ac plane": 35, "normal to the ab plane": "over 50"}, "electron_density_of_states_mass_mₑ": 11, "effective_density_of_conduction_states_at_300_K_per_cm3": 8.6e+20, "conduction_bottom_at": "zone-boundary point k = (0, 0, 0.5)", "distance_to_the_next_conduction_band_eV": 0.01, "hole_mass_mₑ": 9.1, "hole_masses_by_direction_mₑ": {"along [1−10]": 3.3, "at 5° from [110]": 46, "at 3° from the normal to the ab plane": "over 50"}, "hole_density_of_states_mass_mₑ": 7.4, "effective_density_of_valence_states_at_300_K_per_cm3": 5.1e+20, "valence_top_at": "zone-boundary point k = (0.5, 0.5, 0.5)", "distance_to_the_next_valence_band_eV": 0.0}, "ground_state": {"method": "r²SCAN+rVV10", "program": "dft", "energy_above_hull_meV_per_atom": 340, "magnetic_order": "none"}, "notes_on_the_results": {"notes": ["Electrons, whose edge lies at the zone-boundary point k = (0, 0, 0.5): 11.6 mₑ at 8° from a, 34.7 at 8° from the normal to the ac plane and 2900 normal to the ab plane, with a harmonic mean of 26.1. Their density-of-states mass, with all bands and valleys, is 10.6 mₑ. At the edge's own wavevector, the next band lies 0.20 eV higher. Among the states within 0.1 eV of the edge, that vertical distance falls to about 0.01 eV.", "Holes, whose edge lies at the zone-boundary point k = (0.5, 0.5, 0.5): 3.30 mₑ along [1−10], 45.9 at 5° from [110] and 200 at 3° from the normal to the ab plane, with a harmonic mean of 9.10. Their density-of-states mass, with all bands and valleys, is 7.41 mₑ. At the edge's own wavevector, the next band lies 0.12 eV lower. Among the states within 0.1 eV of the edge, that vertical distance falls to zero.", "The remaining notes are on the crystal's structure and ground state.", "Its volume ends 9% smaller than in the measured structure from which it began. The calculation leaves out thermal and zero-point expansion."], "on_the_method": {"known_error": "We have no test on crystals of molecules or on bands as narrow as its electrons' and holes', whose masses depend strongly on the functional, and whose real carriers often hop as small polarons."}}, "run_times": {"this_property": ["r²SCAN+rVV10 single point with band energies, 6 runs (72 atoms, 12 k-points): from 7 s (bands at 1 k-point) to 2.3 min (bands at 320 k-points) on 16 vCPUs, summing to 6.3 min.", "BoltzTraP2, band interpolation and Boltzmann transport (72 atoms, 8 bands, 298 irreducible k-points): 5 s on 4 vCPUs (AMD EPYC).", "Together these used 1.7 vCPU-hours."]}}